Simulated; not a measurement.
{"formula": "Sc4Mg3Zr", "space_group": "P4/mmm", "property": "Bader charges", "method": {"name": "r²SCAN, with Bader's analysis of the density", "program": "our DFT code", "known_error": "In our tests on over 100 crystals, our DFT code's and VASP's mean charges of an element differed by 0.01 e in the median, and by about 0.3 e at most, in perchlorates, where our DFT code's match a calculation with all the electrons."}, "notes": ["Sites are numbered by element in the order of the structure's list, and are given only where an element's atoms differ by 0.05 e or more.", "A Bader charge is not an oxidation state: in a salt it's usually smaller, and in an alloy it also counts how the atoms share the space.", "Our own script averages the atoms' charges, and gives any maximum of the density on a bond between two like atoms of a non-metal or metalloid to those atoms.", "Electrons between the atoms, as in an electride, count as an atom's unless the density has a maximum there."], "structure": {"cell": {"a": 3.276, "c": 17.61}, "sites": [["Sc", "2g", 0, 0, 0.1246], ["Sc", "2g", 0, 0, 0.3763], ["Mg", "1c", 0.5, 0.5, 0], ["Mg", "2h", 0.5, 0.5, 0.2482], ["Zr", "1d", 0.5, 0.5, 0.5]], "relaxed_in": "r²SCAN", "starting_structure": "a calculated one from the Alexandria database"}, "values": {"mean_charges_e": {"Sc": 0.86, "Mg": -0.69, "Zr": -1.38}, "charges_of_unlike_sites_e": {"Sc1": 0.76, "Sc2": 0.97, "Mg1": -0.76, "Mg2": -0.66}, "mean_basin_volumes_Å3": {"Sc": 18.1, "Mg": 27.2, "Zr": 34.8}}, "ground_state": {"method": "r²SCAN", "program": "our DFT code", "energy_above_hull_meV_per_atom": 16, "magnetic_order": "none"}, "run_times": {"this_property": ["Our DFT code, r²SCAN single point with Bader charges (8 atoms, 484 k-points): 25 s on 4 vCPUs (AMD EPYC)."]}}